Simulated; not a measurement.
{"title": "Si₃H₈(g) + H* → SiH₃* + Si₂H₆(g), at a surface Sn atom next to Ge on H-covered Ge(001)-2×1", "sort": "exchange with a surface group", "process": "epitaxy on Ge from the vapour, or its doping, pretreatment or contamination", "equation": "Si₃H₈(g) + H* → SiH₃* + Si₂H₆(g)", "surface": "H-covered Ge(001)-2×1: rows of dimers, eight to a cell. Each dangling bond bears H. The site is the two atoms of one dimer (Sn and Ge), which each bear H. The step takes place at the first of those two atoms. In the equation, * marks a group on the surface.", "molecules": ["trisilane"], "series": [{"series": "exchange with a surface group, as the site's atoms change (reaction: Si₃H₈(g) + H* → SiH₃* + Si₂H₆(g); crystal: Ge; face: (001)-2×1; cover of the other sites: H)", "what_changes": "the site's atoms", "here": "at a surface Sn atom next to Ge"}, {"series": "exchange with a surface group, as the reaction changes (crystal: Ge; face: (001)-2×1; cover of the other sites: H; at a surface Sn atom next to Ge)", "what_changes": "the reaction", "here": "Si₃H₈(g) + H* → SiH₃* + Si₂H₆(g)"}], "method": {"slab": "The slab has 7 atomic layers, and was built at the bulk's r²SCAN+rVV10 lattice constants. Its lowest two layers are held, as is the underside's ending of H. The top's reconstruction and cover were chosen, and weren't tested against others. For this record DFT relaxed all but the 64 held atoms of the slab's 160 (SnGe₁₁₁H₄₈), in a periodic cell of 16.00 by 16.00 Å at 90° (2.56 nm²) that is 27.5 Å high.", "dft": "Plane-wave PAW DFT in our DFT code, with a cutoff of 510 eV (around which the plane waves fade out), the single k-point (0.25, 0.25), Gaussian smearing of 0.02 eV and a dipole correction. Each gas is one molecule in a box, at the same cutoff. Structures were converged on r²SCAN+rVV10's own forces, to 0.03 eV/Å unless a doubt says otherwise, by our optimiser, in which a learned potential only chooses the next point. Each energy is then a single point with a search for lower electronic states, magnetic ones included. The values in HSE06-D3(BJ), rev-vdW-DF2, RPBE and ωB97M-V are such single points on r²SCAN+rVV10's structures, and not those methods' own minima or saddles. RPBE has no dispersion term, so can put a state that dispersion binds, as it does a large adsorbed molecule, far too high.", "search": "Paths were searched with the potential PET-MAD (PET-MAD-S 1.6, learned from r²SCAN without spin), with D3(BJ) added. From 2 choices of reacting atoms it relaxed 112 poses with the bonds half made, tried to climb from 17 of them to saddles, and drove the bonds from 10 other starts, and found 9 paths, repeats included. The choices were of these sorts: the two bonds swap partners; the molecule's Si atom gives one of its own H atoms to the leaving group, and takes the surface's. 3 of the lowest paths were then tried in DFT. The record gives one that runs downhill from the gas if there is one, and otherwise the lowest, preferring those without side reactions. Each saddle has a negative curvature in DFT, and was followed down on both sides. A lower path, or another reaction altogether, may exist. Any barrier between the gas and the path's start wasn't searched for in DFT.", "clusters": "A value “on a cluster” is the slab's in ωB97M-V, plus the named method's less ωB97M-V's on H18Ge3Si3Sn, which is cut from each structure around the reacting atoms, with H on its 8 cut bonds. A gas is its own cluster. Those runs are our DFT code's, all-electron and scalar-relativistic, with the functionals in x2c-TZVPPall with added diffuse functions, and with no counterpoise correction. CCSD(T) is on restricted Hartree–Fock orbitals, with a frozen core and frozen natural orbitals, in x2c-TZVPPall, and MP2 adds the step to x2c-QZVPPall with diffuse functions, without extrapolating. Whatever the cluster leaves out, such as most of a molecule's binding by dispersion, stays the hybrid's. As a test of the cut, the change from r²SCAN+rVV10 to ωB97M-V in the barrier differs by 0.08 eV between cluster and slab, or 4% of that value.", "zero_point_terms": "They are harmonic, from the vibrations of 17 atoms at and around the reacting bonds, with all the others held. Each is for r²SCAN+rVV10's own states, and needn't suit a method whose value is between others.", "warnings": "The optimiser's points go through the program's interface for dynamics, which can warn of a trajectory's energy whenever the search jumps to an unrelated structure. A real change of electronic state at a given structure shows against its single point, and is then listed as a doubt."}, "known_errors": ["This sort of step hasn't been checked against measurements. Where 17 of our saddles' energies from the gas were set against experiments, mostly for small molecules on silicon and metals, r²SCAN+rVV10 was off by 0.38 eV on average (70% of their mean size), and too low in 16. On the same structures the error was 0.30 eV (55%) in rev-vdW-DF2, 0.28 eV (51%) in RPBE.", "In 94 random steps of this kind, a second search with two to four times the tries found a path more than 0.1 eV lower, or one with no barrier, in 6, where barriers averaged 1.0 eV. Six slower ones hadn't ended, and neither search can find a mechanism that wasn't among its routes.", "On our structures, mostly of non-metals, VASP's single points repeated 133 of r²SCAN+rVV10's barriers to 0.008 eV on average (1% of their mean size), and 159 reaction energies to 0.012 eV (1%). A finer k-mesh moved such values by under 0.01 eV on average (under 1%), and by 0.17 eV at most.", "Energies are electronic ones, extrapolated to no smearing, with no zero-point, thermal or entropy terms and no spin–orbit coupling. They hold for this slab and coverage, and the slab's size wasn't varied for this case."], "reacting_bonds": {"site_and_mechanism": "the two bonds swap partners", "bonds_to_form": ["Si162–Sn11", "Si161–H159"], "bonds_to_break": ["Si162–Si161", "Sn11–H159"]}, "outcome": "One saddle was found on the path.", "values": [{"quantity": "barrier", "definition": "The energy of the saddle less that of the path's start.", "eV": {"r²SCAN+rVV10": 1.83, "CCSD(T) on a cluster": 2.03, "HSE06-D3(BJ)": 1.86, "rev-vdW-DF2": 1.6, "RPBE": 1.82, "ωB97M-V": 2.12}, "agreement": "The slab's 4 methods with dispersion span 0.52 eV, or 28% of r²SCAN+rVV10's value.", "zero_point_term_to_add_eV": {"r²SCAN+rVV10": -0.01}}, {"quantity": "saddle's energy from the gas", "definition": "The energy of the saddle less that of the reactants apart. It's negative where the saddle lies below the gas's level.", "eV": {"r²SCAN+rVV10": 1.39, "CCSD(T) on a cluster": 1.44, "HSE06-D3(BJ)": 1.19, "rev-vdW-DF2": 1.2, "RPBE": 2.25, "ωB97M-V": 1.52}, "agreement": "The slab's 4 methods with dispersion agree on the sign, and span 0.33 eV, or 24% of r²SCAN+rVV10's value. RPBE, without dispersion, has the same sign as r²SCAN+rVV10.", "zero_point_term_to_add_eV": {"r²SCAN+rVV10": 0.03}}, {"quantity": "reverse barrier", "definition": "The energy of the saddle less that of the path's end.", "eV": {"r²SCAN+rVV10": 2.09, "CCSD(T) on a cluster": 2.29, "HSE06-D3(BJ)": 2.11, "rev-vdW-DF2": 1.9, "RPBE": 2.27, "ωB97M-V": 2.37}, "agreement": "The slab's 4 methods with dispersion span 0.47 eV, or 22% of r²SCAN+rVV10's value.", "zero_point_term_to_add_eV": {"r²SCAN+rVV10": -0.03}}, {"quantity": "largest rise", "definition": "Each method's own largest rise from one state to a later one, between the reactants and the products, among the states that it calculated. In r²SCAN+rVV10 it's from the path's start to the saddle.", "eV": {"r²SCAN+rVV10": 1.83, "CCSD(T) on a cluster": 2.03, "HSE06-D3(BJ)": 1.86, "rev-vdW-DF2": 1.6, "RPBE": 2.25, "ωB97M-V": 2.12}, "agreement": "The slab's 4 methods with dispersion span 0.52 eV, or 28% of r²SCAN+rVV10's value.", "zero_point_term_to_add_eV": {"r²SCAN+rVV10": -0.01}}, {"quantity": "adsorption energy", "definition": "The energy of the path's start less that of the reactants apart. It's negative where the gas binds, before it reacts. Only places near the reacting sites were searched.", "eV": {"r²SCAN+rVV10": -0.43, "CCSD(T) on a cluster": -0.59, "HSE06-D3(BJ)": -0.67, "rev-vdW-DF2": -0.4, "RPBE": 0.43, "ωB97M-V": -0.59}, "agreement": "The slab's 4 methods with dispersion agree on the sign, and span 0.27 eV, or 63% of r²SCAN+rVV10's value. RPBE, without dispersion, has the opposite sign to r²SCAN+rVV10.", "zero_point_term_to_add_eV": {"r²SCAN+rVV10": 0.04}}, {"quantity": "reaction energy", "definition": "The energy of the products apart less that of the reactants apart. It's negative where the step releases energy. The surface after was relaxed from this path's end, and may not be in its lowest form.", "eV": {"r²SCAN+rVV10": -0.41, "CCSD(T) on a cluster": -0.46, "HSE06-D3(BJ)": -0.48, "rev-vdW-DF2": -0.43, "RPBE": -0.31, "ωB97M-V": -0.45}, "agreement": "The slab's 4 methods with dispersion agree on the sign, and span 0.07 eV, or 17% of r²SCAN+rVV10's value. RPBE, without dispersion, has the same sign as r²SCAN+rVV10.", "zero_point_term_to_add_eV": {"r²SCAN+rVV10": 0.02}}, {"quantity": "reaction energy before anything leaves", "definition": "The energy of the path's end less that of the reactants apart.", "eV": {"r²SCAN+rVV10": -0.7, "CCSD(T) on a cluster": -0.85, "HSE06-D3(BJ)": -0.91, "rev-vdW-DF2": -0.7, "RPBE": -0.02, "ωB97M-V": -0.84}, "agreement": "The slab's 4 methods with dispersion agree on the sign, and span 0.21 eV, or 30% of r²SCAN+rVV10's value.", "zero_point_term_to_add_eV": {"r²SCAN+rVV10": 0.06}}, {"quantity": "desorption energy of what leaves", "definition": "The energy of the products apart less that of the path's end. It includes the surface's relaxation afterwards, and no barrier to it was searched for.", "eV": {"r²SCAN+rVV10": 0.29, "CCSD(T) on a cluster": 0.39, "HSE06-D3(BJ)": 0.43, "rev-vdW-DF2": 0.27, "RPBE": -0.29, "ωB97M-V": 0.39}, "agreement": "The slab's 4 methods with dispersion agree on the sign, and span 0.16 eV, or 55% of r²SCAN+rVV10's value. RPBE, without dispersion, has the opposite sign to r²SCAN+rVV10.", "zero_point_term_to_add_eV": {"r²SCAN+rVV10": -0.04}}], "rate_constants": {"about": "log₁₀ of rates in s⁻¹ over one saddle at one site, by harmonic transition-state theory. Each takes its method's energies, and r²SCAN+rVV10's quantum vibrations of the atoms that the zero-point terms cover, with those under 50 cm⁻¹ raised to that. The spread is that of the methods with dispersion. It isn't the whole error, since tunnelling, other paths, anharmonic motion and the other atoms' entropy are left out. None is given where a barrier is too low for the theory, or from a molecule that the method binds by under 3kT. They haven't been checked against measurements, and aren't rates of growth or etching.", "tables": [{"of": "From the gas over the saddle. It's for a free site and an ideal gas at 1 Torr, and holds while adsorbed molecules mostly desorb again. None is given where they would mostly fill the site.", "rates": [{"celsius": 300, "log10_per_second": {"r²SCAN+rVV10": -11.8, "CCSD(T) on a cluster": -12.3, "HSE06-D3(BJ)": -10.1, "rev-vdW-DF2": -10.2, "RPBE": -19.4, "ωB97M-V": -13.0}, "spread_in_decades": 2.9}, {"celsius": 400, "log10_per_second": {"r²SCAN+rVV10": -9.9, "CCSD(T) on a cluster": -10.3, "HSE06-D3(BJ)": -8.4, "rev-vdW-DF2": -8.4, "RPBE": -16.3, "ωB97M-V": -10.9}, "spread_in_decades": 2.5}, {"celsius": 500, "log10_per_second": {"r²SCAN+rVV10": -8.4, "CCSD(T) on a cluster": -8.7, "HSE06-D3(BJ)": -7.1, "rev-vdW-DF2": -7.1, "RPBE": -14.0, "ωB97M-V": -9.3}, "spread_in_decades": 2.2}]}, {"of": "From the path's start over the saddle. The molecule can desorb instead, so this doesn't rank gases by how readily they react.", "rates": [{"celsius": 300, "log10_per_second": {"r²SCAN+rVV10": -3.2, "CCSD(T) on a cluster": -5.0, "HSE06-D3(BJ)": -3.5, "rev-vdW-DF2": -1.2, "RPBE": null, "ωB97M-V": -5.7}, "spread_in_decades": 4.5}, {"celsius": 400, "log10_per_second": {"r²SCAN+rVV10": -0.8, "CCSD(T) on a cluster": -2.3, "HSE06-D3(BJ)": -1.0, "rev-vdW-DF2": 0.9, "RPBE": null, "ωB97M-V": -3.0}, "spread_in_decades": 3.9}, {"celsius": 500, "log10_per_second": {"r²SCAN+rVV10": 1.0, "CCSD(T) on a cluster": -0.3, "HSE06-D3(BJ)": 0.8, "rev-vdW-DF2": 2.5, "RPBE": null, "ωB97M-V": -0.9}, "spread_in_decades": 3.4}]}, {"of": "Backwards from the path's end over the saddle. The molecule can desorb instead, so this doesn't rank gases by how readily they react.", "rates": [{"celsius": 300, "log10_per_second": {"r²SCAN+rVV10": -5.9, "CCSD(T) on a cluster": -7.7, "HSE06-D3(BJ)": -6.1, "rev-vdW-DF2": -4.2, "RPBE": null, "ωB97M-V": -8.4}, "spread_in_decades": 4.2}, {"celsius": 400, "log10_per_second": {"r²SCAN+rVV10": -3.2, "CCSD(T) on a cluster": -4.7, "HSE06-D3(BJ)": -3.3, "rev-vdW-DF2": -1.8, "RPBE": null, "ωB97M-V": -5.3}, "spread_in_decades": 3.5}, {"celsius": 500, "log10_per_second": {"r²SCAN+rVV10": -1.2, "CCSD(T) on a cluster": -2.5, "HSE06-D3(BJ)": -1.3, "rev-vdW-DF2": 0.0, "RPBE": null, "ωB97M-V": -3.0}, "spread_in_decades": 3.0}]}]}, "states": {"about": "All of these are r²SCAN+rVV10's, unless a key names another method. An atom's number is its place in the cell, and a bonded neighbour is any atom within about 1.3 times the sum of the covalent radii, which at a saddle can be a mere contact. Energies count from the surface before the step, with any arriving gas far away. An imaginary wavenumber is from DFT's curvature along a direction that the optimiser's model gave, so its size is a lower limit. Stiff vibrations are the harmonic ones above 1300 cm⁻¹, of the atoms around the reacting bonds alone. Bader's charges are left out where their basins were doubtful, and on a slab with covalent bonds between like atoms, where their signs can mislead. Löwdin's are on another scale, and are too positive by the electrons that their orbitals miss, as their mean shows. A slab's gap and edges are those of the whole thin slab at its k-points, surface states and underside included, so they aren't the material's own. Those points omit Γ, so they can overstate even the slab's gap, and serve only to compare states. Where a molecule has no bound empty level, its LUMO is a state of its box. The dipole is the whole cell's, and is positive where its positive end is on top.", "in_order": [{"state": "the surface before the step", "is": "a minimum", "lengths_Å": {"Sn11–H159": 1.72}, "stiff_vibrations_per_cm": [1851, 2051], "bonded_neighbours_Å": {"Sn11": "H159 1.72, Ge23 2.61, Ge27 2.61, Ge12 2.67", "H159": "Sn11 1.72"}, "loewdin_charges_e": {"Sn11": 0.34, "H159": -0.07, "mean of all atoms": 0.03}, "gap_eV": {"r²SCAN+rVV10": 1.78, "HSE06-D3(BJ)": 2.17}, "band_edges_from_the_vacuum_eV": {"r²SCAN+rVV10": {"highest_filled": -5.12, "lowest_empty": -3.34}, "HSE06-D3(BJ)": {"highest_filled": -5.29, "lowest_empty": -3.12}}, "dipole_e_Å": 0.19}, {"state": "the arriving gas", "is": "a molecule of Si₃H₈", "lengths_Å": {"Si162–Si161": 2.34}, "stiff_vibrations_per_cm": [2191, 2198, 2209, 2213, 2217, 2218, 2220, 2222], "bonded_neighbours_Å": {"Si161": "H171 1.49, H170 1.49, Si162 2.34, Si166 2.34", "Si162": "H163 1.48, H165 1.49, H164 1.49, Si161 2.34"}, "loewdin_charges_e": {"Si161": 0.24, "Si162": 0.4, "mean of all atoms": 0.05}, "homo_lumo_gap_eV": {"r²SCAN+rVV10": 6.35, "HSE06-D3(BJ)": 6.88}}, {"state": "the path's start", "is": "a minimum", "energy_eV": -0.43, "lengths_Å": {"Si162–Sn11": 4.13, "Si161–H159": 2.97, "Si162–Si161": 2.35, "Sn11–H159": 1.72}, "bonded_neighbours_Å": {"Sn11": "H159 1.72, Ge23 2.61, Ge27 2.61, Ge12 2.66", "H159": "Sn11 1.72", "Si161": "H171 1.49, H170 1.49, Si166 2.35, Si162 2.35", "Si162": "H164 1.49, H165 1.49, H163 1.49, Si161 2.35"}, "loewdin_charges_e": {"Sn11": 0.34, "H159": -0.09, "Si161": 0.21, "Si162": 0.38, "mean of all atoms": 0.03}, "gap_eV": {"r²SCAN+rVV10": 1.78, "HSE06-D3(BJ)": 2.17}, "dipole_e_Å": 0.15}, {"state": "the saddle", "is": "a saddle", "energy_eV": 1.39, "lengths_Å": {"Si162–Sn11": 3.37, "Si161–H159": 1.73, "Si162–Si161": 2.82, "Sn11–H159": 2.58}, "angles_deg": {"Si161–Si162–Sn11": 81, "H159–Sn11–Si162": 27, "Si162–Si161–H159": 31, "Sn11–H159–Si161": 138}, "imaginary_wavenumber_per_cm": 438, "bonded_neighbours_Å": {"Sn11": "Ge27 2.66, Ge23 2.66, Ge12 2.73", "H159": "Si162 1.59, Si161 1.73", "Si161": "H170 1.48, H171 1.49, H159 1.73, Si166 2.35, Si162 2.82", "Si162": "H165 1.47, H163 1.48, H164 1.49, H159 1.59, Si161 2.82"}, "loewdin_charges_e": {"Sn11": -0.02, "H159": -0.03, "Si161": 0.43, "Si162": 0.66, "mean of all atoms": 0.03}, "gap_eV": {"r²SCAN+rVV10": 1.32, "HSE06-D3(BJ)": 1.67}, "dipole_e_Å": 0.86}, {"state": "the path's end", "is": "a minimum", "energy_eV": -0.7, "lengths_Å": {"Si162–Sn11": 2.57, "Si161–H159": 1.49, "Si162–Si161": 4.03, "Sn11–H159": 4.0}, "bonded_neighbours_Å": {"Sn11": "Si162 2.57, Ge27 2.62, Ge23 2.62, Ge12 2.67", "H159": "Si161 1.49", "Si161": "H170 1.48, H171 1.49, H159 1.49, Si166 2.34", "Si162": "H164 1.48, H163 1.49, H165 1.49, Sn11 2.57"}, "loewdin_charges_e": {"Sn11": 0.22, "H159": -0.09, "Si161": 0.37, "Si162": 0.36, "mean of all atoms": 0.03}, "gap_eV": {"r²SCAN+rVV10": 1.78, "HSE06-D3(BJ)": 2.17}, "dipole_e_Å": 0.22}, {"state": "the surface after the step", "is": "a minimum", "lengths_Å": {"Si162–Sn11": 2.57}, "stiff_vibrations_per_cm": [2046, 2205, 2220, 2221], "bonded_neighbours_Å": {"Sn11": "Si162 2.57, Ge27 2.62, Ge23 2.62, Ge12 2.67", "Si162": "H165 1.48, H164 1.48, H163 1.48, Sn11 2.57"}, "loewdin_charges_e": {"Sn11": 0.22, "Si162": 0.37, "mean of all atoms": 0.03}, "gap_eV": {"r²SCAN+rVV10": 1.78, "HSE06-D3(BJ)": 2.17}, "band_edges_from_the_vacuum_eV": {"r²SCAN+rVV10": {"highest_filled": -5.09, "lowest_empty": -3.31}, "HSE06-D3(BJ)": {"highest_filled": -5.26, "lowest_empty": -3.1}}, "dipole_e_Å": 0.24}, {"state": "the leaving gas", "is": "a molecule of Si₂H₆", "lengths_Å": {"Si161–H159": 1.48}, "stiff_vibrations_per_cm": [2207, 2215, 2215, 2216, 2225, 2226], "bonded_neighbours_Å": {"H159": "Si161 1.48", "Si161": "H171 1.48, H170 1.48, H159 1.48, Si166 2.34"}, "loewdin_charges_e": {"H159": -0.07, "Si161": 0.4, "mean of all atoms": 0.05}, "homo_lumo_gap_eV": {"r²SCAN+rVV10": 7.19, "HSE06-D3(BJ)": 7.46}}]}, "structures": {"about": "Positions in Å of the reacting groups and the atoms that hold them, with the vacuum along +z. The slab is periodic in its plane, so two bonded atoms may be printed a cell apart. The minima and saddles are r²SCAN+rVV10's.", "the path's start": "Sn11 8.77 8.00 15.53; Ge12 11.42 8.00 15.38; Ge23 8.09 5.93 14.09; Ge27 8.09 10.07 14.09; H159 8.23 7.99 17.17; Si161 5.70 6.76 18.14; Si162 5.76 9.11 18.12; H163 5.95 9.63 16.74; H164 4.48 9.66 18.64; H165 6.87 9.61 18.97; Si166 3.69 5.97 19.06; H167 3.80 4.54 19.46; H168 3.37 6.77 20.27; H169 2.56 6.10 18.10; H170 5.88 6.22 16.76; H171 6.82 6.24 18.98", "the saddle": "Sn11 8.63 8.01 15.83; Ge12 11.33 8.00 15.43; Ge23 8.11 6.03 14.11; Ge27 8.11 9.97 14.10; H159 6.53 7.62 17.27; Si161 5.60 6.28 17.84; Si162 6.20 9.03 17.92; H163 6.05 9.90 16.74; H164 4.93 9.07 18.71; H165 7.34 9.25 18.82; Si166 3.43 6.16 18.73; H167 3.41 4.97 19.62; H168 3.21 7.39 19.54; H169 2.41 6.04 17.67; H170 5.83 5.72 16.49; H171 6.67 5.86 18.77", "the path's end": "Sn11 8.72 8.01 15.57; Ge12 11.38 8.00 15.38; Ge23 8.09 5.94 14.10; Ge27 8.10 10.06 14.06; H159 5.82 5.85 17.29; Si161 5.29 5.36 18.59; Si162 8.00 8.29 18.02; H163 6.53 8.49 18.14; H164 8.40 7.11 18.82; H165 8.69 9.49 18.55; Si166 3.10 6.09 18.98; H167 2.51 5.30 20.09; H168 3.09 7.53 19.37; H169 2.23 5.94 17.78; H170 5.37 3.88 18.61; H171 6.16 5.88 19.68"}, "run_times": ["relaxations with the learned potential PET-MAD and D3(BJ) (160 atoms): 27 s on 8 vCPUs (AMD EPYC).", "search for the step's paths with the learned potential PET-MAD and D3(BJ) (171 atoms): 4,888 s on 16 vCPUs (AMD EPYC).", "r²SCAN+rVV10 relaxation in our DFT code, with the learned potential PET-MAD choosing the steps, 5 runs (160 to 171 atoms): 155 to 387 s each on 16 vCPUs (AMD EPYC, Intel Xeon, Intel Xeon 6975P-C).", "r²SCAN+rVV10 single point in our DFT code, with a search for lower electronic states, 8 runs (160 to 171 atoms): 200 to 1,127 s each on 16 vCPUs (AMD EPYC, Intel Xeon).", "r²SCAN+rVV10 relaxation of a molecule in our DFT code, with the learned potential PET-MAD choosing the steps, 2 runs (8 to 11 atoms): 22 to 26 s each on 8 vCPUs (AMD EPYC).", "r²SCAN+rVV10 single point of a molecule in our DFT code, with a search for lower electronic states, 2 runs (8 to 11 atoms): 31 to 49 s each on 8 vCPUs (AMD EPYC, AMD EPYC 9755).", "r²SCAN+rVV10 search for saddles and their ends in our DFT code, with the learned potential PET-MAD choosing the steps (171 atoms): 13,152 s on 16 vCPUs (Intel Xeon).", "rev-vdW-DF2 single point of a molecule in our DFT code, with a search for lower electronic states, 2 runs (8 to 11 atoms): 13 to 34 s each on 8 vCPUs (AMD EPYC, Intel Xeon).", "RPBE single point of a molecule in our DFT code, with a search for lower electronic states, 2 runs (8 to 11 atoms): 8 to 21 s each on 8 vCPUs (AMD EPYC, Intel Xeon).", "HSE06-D3(BJ) single point of a molecule in our DFT code, with a search for lower electronic states, 2 runs (8 to 11 atoms): 28 to 38 s each on 8 vCPUs (AMD EPYC, Intel Xeon).", "ωB97M-V single point of a molecule in our DFT code, with a search for lower electronic states, 2 runs (8 to 11 atoms): 118 to 122 s each on 8 vCPUs (Intel Xeon).", "rev-vdW-DF2 single point in our DFT code, with a search for lower electronic states (160 atoms): 245 s on 16 vCPUs (AMD EPYC).", "RPBE single point in our DFT code, with a search for lower electronic states (160 atoms): 249 s on 16 vCPUs (Intel Xeon).", "a run of our DFT code that needed more memory, 2 runs (160 atoms): 667 to 1,033 s each on 16 vCPUs (AMD EPYC, Intel Xeon).", "HSE06-D3(BJ) single point in our DFT code, with a search for lower electronic states (160 atoms): 2,155 s on 32 vCPUs (Intel Xeon).", "ωB97M-V single point in our DFT code, with a search for lower electronic states (160 atoms): 3,157 s on 32 vCPUs (AMD EPYC).", "rev-vdW-DF2 single points on 4 structures in our DFT code, with a search for lower electronic states (171 atoms): 878 s on 16 vCPUs (AMD EPYC).", "RPBE single points on 4 structures in our DFT code, with a search for lower electronic states (171 atoms): 946 s on 16 vCPUs (AMD EPYC).", "HSE06-D3(BJ) single points on 4 structures in our DFT code, with a search for lower electronic states (171 atoms): 165 s on one H100.", "ωB97M-V single points on 4 structures in our DFT code, with a search for lower electronic states (171 atoms): 531 s on one H100.", "r²SCAN+rVV10 force constants by finite differences in our DFT code, 5 runs (160 to 171 atoms): 1,375 to 6,130 s each on 16 vCPUs (AMD EPYC, Intel Xeon).", "r²SCAN+rVV10 force constants by finite differences in our DFT code, 2 runs (8 to 11 atoms): 248 to 328 s each on 8 vCPUs (AMD EPYC, Intel Xeon).", "single points of a molecule or a capped cluster in HSE06-D3(BJ), ωB97M-V, r²SCAN+rVV10, in a triple-zeta basis, in our DFT code, 7 runs (8 to 25 atoms): 5 to 94 s each on 8 vCPUs (AMD EPYC, AMD EPYC 9755, Intel Xeon).", "CCSD(T) of a molecule or a capped cluster in a triple-zeta basis, with MP2 in a quadruple-zeta one, in our DFT code, 2 runs (14 to 17 atoms): 44 to 89 s each on 16 vCPUs (AMD EPYC, Intel Xeon).", "CCSD(T) of a molecule or a capped cluster in a triple-zeta basis, with MP2 in a quadruple-zeta one, in our DFT code, 2 runs (8 to 11 atoms): 20 to 32 s each on 8 vCPUs (AMD EPYC, Intel Xeon).", "CCSD(T) of a molecule or a capped cluster in a triple-zeta basis, with MP2 in a quadruple-zeta one, in our DFT code, 3 runs (25 atoms): 65 to 540 s each on 32 vCPUs (AMD EPYC, Intel Xeon)."]}